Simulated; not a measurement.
{"formula": "La2AuGe3", "space_group": "C2/m", "property": "electric field gradients and quadrupole couplings", "method": {"name": "r²SCAN", "program": "dft", "known_error": "These runs use's own PAW data, which differ from the ground state's."}, "notes": ["The gradients are for atoms at rest. Vzz is the tensor's principal value of largest size. A coupling is the size of eQVzz/h, for the isotope's tabulated quadrupole moment Q (Stone, IAEA, INDC(NDS)-0833, 2021). A site's number counts its element's sites in the structure's order.", "Spin–orbit coupling is left out, which can move the gradients at and beside Au. In our tests it moved some heavy elements' by next to nothing, and Bi's in Bi₂Se₃ by over half.", "At La1, La2, Ge1 and Ge2, a coarser mesh of k-points may change the gradient by up to a quarter, or by 0.04 × 10²¹ V/m² where it is small."], "caution": "Some of these results are doubtful; see the notes after them.", "values": {"sites": {"La1": {"Vzz_1e21_V_per_m2": -3.12, "asymmetry": 0.47, "isotope": "139La", "quadrupole_coupling_size_MHz": 15.5, "highest_NQR_line_MHz": 3.25}, "La2": {"Vzz_1e21_V_per_m2": -3.79, "asymmetry": 0.62, "isotope": "139La", "quadrupole_coupling_size_MHz": 18.9, "highest_NQR_line_MHz": 3.88}, "Au": {"Vzz_1e21_V_per_m2": 9.86, "asymmetry": 0.15, "Vzz_axis": "along a", "isotope": "197Au", "quadrupole_coupling_size_MHz": 130, "highest_NQR_line_MHz": 65.4}, "Ge1": {"Vzz_1e21_V_per_m2": -6.66, "asymmetry": 0.88, "isotope": "73Ge", "quadrupole_coupling_size_MHz": 31.5, "highest_NQR_line_MHz": 4.92}, "Ge2": {"Vzz_1e21_V_per_m2": -7.21, "asymmetry": 0.77, "isotope": "73Ge", "quadrupole_coupling_size_MHz": 34.2, "highest_NQR_line_MHz": 5.41}}}, "structure": {"cell": {"a": 9.027, "b": 8.565, "c": 8.674, "beta": 121.19}, "sites": [["La", "4g", 0, 0.2477, 0], ["La", "4i", 0.2468, 0, 0.4972], ["Au", "4i", 0.308, 0, 0.1654], ["Ge", "4i", 0.1985, 0, 0.83], ["Ge", "8j", 0.051, 0.2489, 0.665]], "relaxed_in": "r²SCAN", "starting_structure": "a calculated one from the Alexandria database"}, "ground_state": {"method": "r²SCAN", "program": "dft", "energy_above_hull_meV_per_atom": 0, "magnetic_order": "none"}, "notes_on_the_results": {"notes": ["By Löwdin's projections in the DFT code, Au's d orbitals hold 9.54 electrons, and dxy + dx²−y² − (dxz + dyz)/2 − dz² is −0.05, with z along the axis of Vzz. These counts move charge from anions to cations, so they compare only between sites with like neighbours, and to about 0.03 electron. A positive imbalance makes Vzz more positive, but uneven p orbitals, which aren't counted, often outweigh it.", "The gradient at Au is less sure than the known error says. Those of linear gold(I) were 11 to 38% too small, and those of square-planar gold(III) up to 1.9 mm/s off, most of all where the measured one is near zero.", "Where the asymmetry is near 1, Vzz's sign and axis say little."]}, "run_times": {"this_property": ["r²SCAN single point with electric field gradients (12 atoms, 704 k-points): 43 s on 16 vCPUs (Intel Xeon).", "r²SCAN single point with electric field gradients on a coarser k-mesh as a check (12 atoms, 360 k-points): 2.0 min on 4 vCPUs (Intel Xeon).", "r²SCAN single point (12 atoms, 360 k-points): 29 s on 16 vCPUs (AMD EPYC).", "Together these used 27 vCPU-minutes."]}}